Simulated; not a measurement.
{"material": "amorphous Hf₀.₈Sc₀.₂O₁.₉ on InGaSb₂", "family": "amorphous insulators on silicon, germanium and other cubic channels", "design": {"channel": "InGaSb2", "host": "Hf", "guest": "Sc", "share": 0.2, "nitrogen": 0}, "what": "one periodic stack of amorphous Hf₀.₈Sc₀.₂O₁.₉ and InGaSb₂(001), with two interfaces", "formula": "Ga24Hf48In24Sc12O126Sb40", "method": "A stack is periodic, with two abrupt interfaces on InGaSb₂(001), and has no native oxide, interlayer, hydrogen or fixed charge. Both of the channel's faces end in Ga and In. The insulator has just enough extra anions to take the electrons of the faces' cut bonds. The channel is an unstrained, ordered cell of eight atoms, and not a random alloy. The insulator was melted and quenched between the faces by the learned potential PET-MAD, with every mass set to 25 u, under restraints that keep the channel whole, its back bonds free of anions, the anions apart and the film unpolarised. Then r²SCAN relaxed it for up to about eight steps at one k-point, with the channel's inner planes held, and lined up the two sides by the potentials at their atoms. The insulator's edges are medians over 6 cells of the glass alone, which PET-MAD quenched and r²SCAN relaxed. They are from PBE0 with 1/ε∞ of exact exchange, in one snapshot of PET-MAD's zero-point and 300 K vibrations. The channel's edges are HSE06's at r²SCAN's lattice, with the valence edge raised as spin–orbit coupling raises r²SCAN's. The code is our DFT code, but for the channel's lattice and spin–orbit shift and the glass's ε∞, which are VASP's.", "check_against_measurements": {"summary": "This method failed its check, against internal photoemission from one group on 12 channels and photoemission from seven groups on silicon. Between channels, a change in the insulator's conduction edge over the channel's valence edge was 0.68 eV off (root mean square), where 0.5 was allowed and predicting no change gives 0.70. A change of insulator was 0.69 eV off for electrons, against 0.64, and 0.87 for holes, against 0.92. Without silica, both were about twice as far off as predicting no change. Against internal photoemission, the conduction edges of insulators other than silica lay 0.5 eV too low on silicon, on average, and 0.5 eV too high on germanium. Barriers for holes were 0.7 eV too high on average, and Al₂O₃'s and HfO₂'s on silicon 0.9 to 2.3 eV too high. Nine of the alloy channels weren't compared, SiGe among them. The channel's gap, which the barrier for electrons subtracts, is unchecked, as are the density, the permittivity and the bonds.", "properties": {}}, "caveats": ["The potential feels no long-range field, and it sets where the ions near the interface end up, and so the interface's dipole. Melting eight pairs again in r²SCAN moved their mean barriers by up to 0.7 eV, and the standard errors leave that out.", "A stack has a gap if r²SCAN gives it over 0.3 eV at its one k-point. The others are averaged in, and the mean is unsound if they are the majority.", "By our own rule, a cell is partly crystallised if its cations' strongest Bragg peak is over half a perfect crystal's. Glassy ones have 0.15 to 0.4 of it, and some lie between.", "The hybrid's gaps of these glasses can miss those of real films by about 2 eV either way. Silica's is 9.9 eV against a measured 8.9 (Afanas'ev and Stesmans, 2000)."], "caution": "Some of these results are doubtful; see the notes after them.", "this_stack": {"electron_barrier_ev": 2.998, "hole_barrier_ev": 3.114, "r2scan_gap_at_one_k_point_ev": 0.971}, "mean_of_all_stacks": {"electron_barrier_ev": 2.948, "hole_barrier_ev": 3.164, "percent_with_a_gap": 100.0}, "partly_crystallised": false, "strongest_bragg_peak_of_the_cations": 0.193, "mean_atom_of_the_channel_faces": {"bonds_to_insulator_anions": 2.125, "bonds_to_insulator_cations": 0.188, "bonds_along_the_face": 0.0, "share_with_under_four_bonds": 0.0}, "largest_force_left_ev_angstrom": 0.244, "quench_ps": 13.8, "structure_from_learned_potential": {"lattice_angstrom": [[12.697, 0.0, 0.0], [0.0, 12.697, 0.0], [0.0, 0.0, 33.426]], "sites_fractional": [["Ga", 0.9808, 0.9895, 0.4791], ["In", 0.2215, 0.2421, 0.4824], ["Ga", 0.9728, 0.4737, 0.473], ["In", 0.3192, 0.8064, 0.4861], ["Ga", 0.5158, 0.0117, 0.4685], ["In", 0.7426, 0.2656, 0.4632], ["Ga", 0.5188, 0.5314, 0.473], ["In", 0.7023, 0.7374, 0.4751], ["Sb", 0.1126, 0.3731, 0.4274], ["Sb", 0.3738, 0.1319, 0.43], ["Sb", 0.1175, 0.8669, 0.4354], ["Sb", 0.3814, 0.6443, 0.4294], ["Sb", 0.6, 0.3872, 0.4229], ["Sb", 0.8867, 0.1278, 0.4281], ["Sb", 0.6173, 0.879, 0.4203], ["Sb", 0.8801, 0.6361, 0.4339], ["Ga", 0.9986, 0.2472, 0.3788], ["In", 0.2427, 0.9969, 0.3834], ["Ga", 0.003, 0.7535, 0.3831], ["In", 0.2538, 0.5063, 0.3818], ["Ga", 0.4921, 0.2468, 0.3799], ["In", 0.7573, 0.0059, 0.3789], ["Ga", 0.4987, 0.7507, 0.3777], ["In", 0.7542, 0.5062, 0.382], ["Sb", 0.1164, 0.125, 0.3324], ["Sb", 0.3836, 0.375, 0.3324], ["Sb", 0.1164, 0.625, 0.3324], ["Sb", 0.3836, 0.875, 0.3324], ["Sb", 0.6164, 0.125, 0.3324], ["Sb", 0.8836, 0.375, 0.3324], ["Sb", 0.6164, 0.625, 0.3324], ["Sb", 0.8836, 0.875, 0.3324], ["Ga", 0.0, 0.0, 0.2849], ["In", 0.25, 0.25, 0.2849], ["Ga", 0.0, 0.5, 0.2849], ["In", 0.25, 0.75, 0.2849], ["Ga", 0.5, 0.0, 0.2849], ["In", 0.75, 0.25, 0.2849], ["Ga", 0.5, 0.5, 0.2849], ["In", 0.75, 0.75, 0.2849], ["Sb", 0.1164, 0.375, 0.2374], ["Sb", 0.3836, 0.125, 0.2374], ["Sb", 0.1164, 0.875, 0.2374], ["Sb", 0.3836, 0.625, 0.2374], ["Sb", 0.6164, 0.375, 0.2374], ["Sb", 0.8836, 0.125, 0.2374], ["Sb", 0.6164, 0.875, 0.2374], ["Sb", 0.8836, 0.625, 0.2374], ["Ga", 0.0, 0.25, 0.1899], ["In", 0.25, 0.0, 0.1899], ["Ga", 0.0, 0.75, 0.1899], ["In", 0.25, 0.5, 0.1899], ["Ga", 0.5, 0.25, 0.1899], ["In", 0.75, 0.0, 0.1899], ["Ga", 0.5, 0.75, 0.1899], ["In", 0.75, 0.5, 0.1899], ["Sb", 0.1164, 0.125, 0.1425], ["Sb", 0.3836, 0.375, 0.1425], ["Sb", 0.1164, 0.625, 0.1425], ["Sb", 0.3836, 0.875, 0.1425], ["Sb", 0.6164, 0.125, 0.1425], ["Sb", 0.8836, 0.375, 0.1425], ["Sb", 0.6164, 0.625, 0.1425], ["Sb", 0.8836, 0.875, 0.1425], ["Ga", 0.0023, 0.9968, 0.0944], ["In", 0.2517, 0.2482, 0.0956], ["Ga", 0.0064, 0.494, 0.0951], ["In", 0.2583, 0.7427, 0.0938], ["Ga", 0.5068, 0.9936, 0.095], ["In", 0.7505, 0.2464, 0.0928], ["Ga", 0.5006, 0.5044, 0.0916], ["In", 0.7471, 0.7488, 0.0925], ["Sb", 0.1223, 0.3663, 0.0468], ["Sb", 0.3905, 0.1215, 0.0508], ["Sb", 0.13, 0.8779, 0.0463], ["Sb", 0.3977, 0.639, 0.0408], ["Sb", 0.6165, 0.3713, 0.0426], ["Sb", 0.8771, 0.1067, 0.0467], ["Sb", 0.6172, 0.8782, 0.0411], ["Sb", 0.8826, 0.6126, 0.049], ["Ga", 0.9966, 0.2337, 0.005], ["In", 0.2792, 0.9962, 0.9972], ["Ga", 0.0374, 0.7124, 0.0113], ["In", 0.2536, 0.5078, 0.0028], ["Ga", 0.5238, 0.2128, 0.001], ["In", 0.7434, 0.0013, 0.9877], ["Ga", 0.483, 0.8052, 0.9851], ["In", 0.8002, 0.4402, 0.0023], ["O", 0.2825, 0.5681, 0.5702], ["O", 0.053, 0.9248, 0.7388], ["O", 0.4695, 0.2575, 0.8515], ["O", 0.8287, 0.0036, 0.7564], ["Hf", 0.5137, 0.837, 0.5541], ["Hf", 0.5244, 0.3282, 0.6352], ["Hf", 0.0342, 0.1864, 0.789], ["O", 0.2306, 0.8655, 0.9133], ["O", 0.2257, 0.9091, 0.6044], ["O", 0.1206, 0.2792, 0.821], ["O", 0.8554, 0.6209, 0.8331], ["O", 0.225, 0.2787, 0.903], ["Hf", 0.2534, 0.7669, 0.8686], ["O", 0.0379, 0.0075, 0.898], ["O", 0.6638, 0.178, 0.8285], ["O", 0.9199, 0.1543, 0.6191], ["O", 0.1091, 0.4855, 0.7396], ["Hf", 0.1485, 0.484, 0.5632], ["Hf", 0.8771, 0.3499, 0.541], ["Sc", 0.7661, 0.0622, 0.8093], ["Hf", 0.5682, 0.3911, 0.8801], ["O", 0.45, 0.9086, 0.5021], ["O", 0.0536, 0.6571, 0.7924], ["Hf", 0.6202, 0.4773, 0.7122], ["O", 0.211, 0.8906, 0.6796], ["Hf", 0.7516, 0.8719, 0.899], ["Hf", 0.7792, 0.665, 0.7795], ["O", 0.6978, 0.8062, 0.7664], ["O", 0.8566, 0.3889, 0.4821], ["O", 0.4034, 0.9141, 0.9619], ["O", 0.8652, 0.9835, 0.5157], ["Sc", 0.9169, 0.3612, 0.9197], ["Hf", 0.3775, 0.4963, 0.7114], ["Sc", 0.6021, 0.1368, 0.9245], ["O", 0.4976, 0.4699, 0.7558], ["O", 0.2607, 0.1313, 0.5281], ["O", 0.9142, 0.3884, 0.6832], ["Sc", 0.4598, 0.1169, 0.7251], ["O", 0.5408, 0.6974, 0.5883], ["Sc", 0.9918, 0.8767, 0.9326], ["O", 0.2502, 0.4697, 0.8451], ["O", 0.0181, 0.2537, 0.8923], ["Hf", 0.085, 0.9217, 0.6423], ["Hf", 0.7601, 0.1947, 0.6259], ["O", 0.8307, 0.1922, 0.6854], ["O", 0.4496, 0.489, 0.5181], ["O", 0.7656, 0.113, 0.5696], ["O", 0.4663, 0.2356, 0.5423], ["Hf", 0.3431, 0.9728, 0.9062], ["O", 0.9409, 0.8938, 0.6707], ["O", 0.6079, 0.9848, 0.8128], ["O", 0.4427, 0.9189, 0.5964], ["Hf", 0.5128, 0.11, 0.8257], ["O", 0.1347, 0.2795, 0.6629], ["O", 0.4607, 0.2002, 0.6707], ["O", 0.0936, 0.0592, 0.676], ["Hf", 0.0035, 0.6071, 0.7347], ["O", 0.7548, 0.1879, 0.7584], ["O", 0.8258, 0.4877, 0.9449], ["O", 0.9212, 0.8205, 0.8831], ["O", 0.6853, 0.3364, 0.6546], ["O", 0.1223, 0.7255, 0.7285], ["Hf", 0.2609, 0.0245, 0.8141], ["Hf", 0.8136, 0.4383, 0.6415], ["O", 0.8426, 0.4263, 0.8697], ["O", 0.9959, 0.2094, 0.7303], ["O", 0.6273, 0.4155, 0.8219], ["O", 0.8615, 0.9355, 0.5931], ["O", 0.9326, 0.0931, 0.8189], ["O", 0.5215, 0.2153, 0.7675], ["O", 0.1104, 0.4619, 0.6182], ["Hf", 0.9935, 0.6324, 0.6179], ["Hf", 0.8617, 0.3024, 0.7319], ["O", 0.6384, 0.5286, 0.9011], ["Hf", 0.1852, 0.0101, 0.7228], ["Sc", 0.3528, 0.8785, 0.6443], ["O", 0.8785, 0.533, 0.7621], ["O", 0.4732, 0.0736, 0.8856], ["O", 0.9523, 0.2216, 0.5387], ["Hf", 0.1102, 0.8191, 0.7837], ["O", 0.2634, 0.0761, 0.9411], ["O", 0.3339, 0.9046, 0.8475], ["O", 0.3072, 0.1006, 0.7017], ["Hf", 0.1412, 0.4381, 0.6794], ["O", 0.4616, 0.2032, 0.9495], ["O", 0.0734, 0.158, 0.9686], ["O", 0.0132, 0.4509, 0.528], ["O", 0.2478, 0.5311, 0.94], ["O", 0.4898, 0.8519, 0.7554], ["O", 0.1059, 0.5874, 0.9971], ["O", 0.0481, 0.4938, 0.8351], ["Sc", 0.5639, 0.0136, 0.6205], ["O", 0.8933, 0.5185, 0.6017], ["O", 0.5867, 0.019, 0.5575], ["Sc", 0.2274, 0.7432, 0.5778], ["Hf", 0.6118, 0.177, 0.5414], ["Sc", 0.9071, 0.4564, 0.8163], ["O", 0.6934, 0.0671, 0.6529], ["O", 0.6551, 0.6683, 0.8246], ["Hf", 0.3269, 0.2441, 0.5662], ["Hf", 0.3548, 0.7553, 0.7624], ["O", 0.5988, 0.2031, 0.6044], ["O", 0.045, 0.746, 0.957], ["Hf", 0.5831, 0.6345, 0.6416], ["O", 0.1501, 0.6449, 0.8826], ["Hf", 0.2103, 0.7088, 0.6774], ["O", 0.0629, 0.0398, 0.5212], ["O", 0.5303, 0.7155, 0.9478], ["Hf", 0.4379, 0.5779, 0.5641], ["Hf", 0.9728, 0.9462, 0.8442], ["O", 0.4829, 0.5373, 0.8566], ["Hf", 0.0925, 0.5885, 0.9356], ["O", 0.6766, 0.9922, 0.9264], ["Hf", 0.7384, 0.953, 0.5537], ["O", 0.2153, 0.8628, 0.531], ["Hf", 0.9019, 0.8789, 0.7331], ["O", 0.2428, 0.7215, 0.8063], ["Hf", 0.9381, 0.0787, 0.5644], ["O", 0.6072, 0.624, 0.4966], ["Sc", 0.3411, 0.5245, 0.8898], ["O", 0.2537, 0.5551, 0.6759], ["O", 0.6398, 0.1378, 0.9833], ["O", 0.6455, 0.2793, 0.9073], ["O", 0.0653, 0.0186, 0.5946], ["Sc", 0.1894, 0.5534, 0.796], ["Hf", 0.584, 0.8228, 0.808], ["O", 0.5914, 0.8263, 0.8699], ["O", 0.4222, 0.3884, 0.9074], ["O", 0.7561, 0.9103, 0.6975], ["Hf", 0.128, 0.3736, 0.8676], ["Hf", 0.7986, 0.8524, 0.6398], ["O", 0.8137, 0.3318, 0.5967], ["Hf", 0.5598, 0.6786, 0.8931], ["Hf", 0.0013, 0.6789, 0.8529], ["Hf", 0.3764, 0.2316, 0.8998], ["O", 0.0934, 0.8093, 0.847], ["O", 0.6627, 0.5855, 0.7543], ["O", 0.1742, 0.1143, 0.7689], ["Sc", 0.0063, 0.1872, 0.6685], ["Hf", 0.547, 0.5591, 0.8026], ["O", 0.3161, 0.5829, 0.7572], ["O", 0.2702, 0.099, 0.8673], ["O", 0.2551, 0.8984, 0.7646], ["O", 0.4997, 0.3965, 0.6877], ["Hf", 0.1194, 0.1443, 0.9141], ["O", 0.2283, 0.3483, 0.5394], ["O", 0.0913, 0.6386, 0.5687], ["O", 0.9171, 0.3151, 0.7881], ["O", 0.3879, 0.7329, 0.5414], ["O", 0.5984, 0.0341, 0.7274], ["O", 0.6648, 0.8321, 0.5263], ["O", 0.6665, 0.8911, 0.6053], ["O", 0.7154, 0.3763, 0.7402], ["O", 0.3974, 0.0678, 0.7872], ["O", 0.0538, 0.4408, 0.9187], ["O", 0.7271, 0.7135, 0.9062], ["O", 0.1008, 0.7583, 0.6329], ["Hf", 0.5942, 0.871, 0.7103], ["O", 0.0354, 0.584, 0.6747], ["O", 0.345, 0.7536, 0.7039], ["O", 0.6128, 0.1115, 0.4862], ["Hf", 0.7434, 0.0736, 0.7122], ["O", 0.3132, 0.733, 0.6276], ["O", 0.8474, 0.9037, 0.9503], ["Hf", 0.7958, 0.5683, 0.8961], ["O", 0.3803, 0.6865, 0.8869], ["O", 0.8996, 0.3173, 0.9784], ["O", 0.2738, 0.1411, 0.6086], ["O", 0.4693, 0.7011, 0.8003], ["Hf", 0.1919, 0.0052, 0.5564], ["O", 0.8666, 0.7211, 0.6254], ["O", 0.3674, 0.323, 0.6175], ["O", 0.6426, 0.7632, 0.6683], ["O", 0.2865, 0.3677, 0.6978], ["O", 0.9451, 0.842, 0.7949], ["Hf", 0.6449, 0.2881, 0.7856], ["O", 0.7032, 0.5437, 0.6633], ["O", 0.4919, 0.9378, 0.6715], ["O", 0.5187, 0.4933, 0.6093], ["O", 0.1111, 0.9744, 0.8153], ["O", 0.4987, 0.594, 0.6883], ["O", 0.8801, 0.7206, 0.7332], ["O", 0.7234, 0.2863, 0.5254], ["Hf", 0.2953, 0.2229, 0.6611], ["O", 0.8032, 0.9557, 0.8513], ["O", 0.9511, 0.6171, 0.9043]]}, "structure_after_r2scan": {"lattice_angstrom": [[12.697, 0.0, 0.0], [0.0, 12.697, 0.0], [0.0, 0.0, 33.426]], "sites_fractional": [["Ga", 0.9827, 0.9904, 0.4796], ["In", 0.2263, 0.2386, 0.4822], ["Ga", 0.9774, 0.4736, 0.4754], ["In", 0.3241, 0.8068, 0.4852], ["Ga", 0.5192, 0.0091, 0.4681], ["In", 0.7535, 0.275, 0.467], ["Ga", 0.5106, 0.5215, 0.4719], ["In", 0.6912, 0.7206, 0.4788], ["Sb", 0.1117, 0.3694, 0.4287], ["Sb", 0.3767, 0.1309, 0.4301], ["Sb", 0.1158, 0.8633, 0.4363], ["Sb", 0.3823, 0.6447, 0.4283], ["Sb", 0.6059, 0.3835, 0.4236], ["Sb", 0.8864, 0.1299, 0.4294], ["Sb", 0.6207, 0.8708, 0.4221], ["Sb", 0.8784, 0.6345, 0.4369], ["Ga", 0.9982, 0.2466, 0.3788], ["In", 0.2413, 0.9958, 0.3841], ["Ga", 0.9999, 0.7532, 0.3831], ["In", 0.2515, 0.5041, 0.3825], ["Ga", 0.4935, 0.247, 0.3797], ["In", 0.7568, 0.0045, 0.3802], ["Ga", 0.5002, 0.7517, 0.3771], ["In", 0.7558, 0.5075, 0.3823], ["Sb", 0.1164, 0.125, 0.3324], ["Sb", 0.3836, 0.375, 0.3324], ["Sb", 0.1164, 0.625, 0.3324], ["Sb", 0.3836, 0.875, 0.3324], ["Sb", 0.6164, 0.125, 0.3324], ["Sb", 0.8836, 0.375, 0.3324], ["Sb", 0.6164, 0.625, 0.3324], ["Sb", 0.8836, 0.875, 0.3324], ["Ga", 0.0, 0.0, 0.2849], ["In", 0.25, 0.25, 0.2849], ["Ga", 0.0, 0.5, 0.2849], ["In", 0.25, 0.75, 0.2849], ["Ga", 0.5, 0.0, 0.2849], ["In", 0.75, 0.25, 0.2849], ["Ga", 0.5, 0.5, 0.2849], ["In", 0.75, 0.75, 0.2849], ["Sb", 0.1164, 0.375, 0.2374], ["Sb", 0.3836, 0.125, 0.2374], ["Sb", 0.1164, 0.875, 0.2374], ["Sb", 0.3836, 0.625, 0.2374], ["Sb", 0.6164, 0.375, 0.2374], ["Sb", 0.8836, 0.125, 0.2374], ["Sb", 0.6164, 0.875, 0.2374], ["Sb", 0.8836, 0.625, 0.2374], ["Ga", 0.0, 0.25, 0.1899], ["In", 0.25, 0.0, 0.1899], ["Ga", 0.0, 0.75, 0.1899], ["In", 0.25, 0.5, 0.1899], ["Ga", 0.5, 0.25, 0.1899], ["In", 0.75, 0.0, 0.1899], ["Ga", 0.5, 0.75, 0.1899], ["In", 0.75, 0.5, 0.1899], ["Sb", 0.1164, 0.125, 0.1425], ["Sb", 0.3836, 0.375, 0.1425], ["Sb", 0.1164, 0.625, 0.1425], ["Sb", 0.3836, 0.875, 0.1425], ["Sb", 0.6164, 0.125, 0.1425], ["Sb", 0.8836, 0.375, 0.1425], ["Sb", 0.6164, 0.625, 0.1425], ["Sb", 0.8836, 0.875, 0.1425], ["Ga", 0.0032, 0.9962, 0.0944], ["In", 0.2523, 0.2476, 0.0958], ["Ga", 0.006, 0.4951, 0.0955], ["In", 0.257, 0.745, 0.0929], ["Ga", 0.5054, 0.9937, 0.095], ["In", 0.7499, 0.246, 0.093], ["Ga", 0.5017, 0.5037, 0.0916], ["In", 0.7478, 0.7477, 0.0928], ["Sb", 0.122, 0.3673, 0.0474], ["Sb", 0.3868, 0.118, 0.0498], ["Sb", 0.1286, 0.8793, 0.0435], ["Sb", 0.3961, 0.6379, 0.0397], ["Sb", 0.6172, 0.3716, 0.0422], ["Sb", 0.8757, 0.1042, 0.0472], ["Sb", 0.6133, 0.8732, 0.0425], ["Sb", 0.8822, 0.6121, 0.0486], ["Ga", 0.9957, 0.2351, 0.0076], ["In", 0.2822, 0.9933, 0.9932], ["Ga", 0.0363, 0.7102, 0.0106], ["In", 0.2483, 0.5085, 0.002], ["Ga", 0.5257, 0.2096, 0.0028], ["In", 0.7386, 0.9954, 0.9906], ["Ga", 0.4821, 0.7989, 0.985], ["In", 0.801, 0.4407, 0.0021], ["O", 0.2935, 0.5673, 0.5677], ["O", 0.0463, 0.9182, 0.7423], ["O", 0.4719, 0.2545, 0.854], ["O", 0.8207, 0.9961, 0.7589], ["Hf", 0.5173, 0.8372, 0.5541], ["Hf", 0.5245, 0.3111, 0.6368], ["Hf", 0.0384, 0.1684, 0.7926], ["O", 0.2411, 0.863, 0.9131], ["O", 0.2157, 0.8999, 0.6035], ["O", 0.1257, 0.2656, 0.8218], ["O", 0.8586, 0.6168, 0.8341], ["O", 0.2242, 0.2655, 0.9024], ["Hf", 0.2549, 0.7649, 0.8681], ["O", 0.0283, 0.0071, 0.9035], ["O", 0.652, 0.1723, 0.8291], ["O", 0.9207, 0.1463, 0.6212], ["O", 0.1118, 0.4791, 0.7404], ["Hf", 0.1609, 0.481, 0.5634], ["Hf", 0.8831, 0.3632, 0.5478], ["Sc", 0.7571, 0.0577, 0.8113], ["Hf", 0.5681, 0.3853, 0.8817], ["O", 0.4548, 0.9057, 0.5015], ["O", 0.0499, 0.6501, 0.7945], ["Hf", 0.6221, 0.4704, 0.7128], ["O", 0.2021, 0.8809, 0.6785], ["Hf", 0.7465, 0.8692, 0.9007], ["Hf", 0.7784, 0.6529, 0.7818], ["O", 0.7184, 0.8019, 0.7754], ["O", 0.8565, 0.3994, 0.4889], ["O", 0.4087, 0.9128, 0.9612], ["O", 0.872, 0.9811, 0.5184], ["Sc", 0.9172, 0.3588, 0.9203], ["Hf", 0.3796, 0.4902, 0.7114], ["Sc", 0.6065, 0.1344, 0.9266], ["O", 0.4998, 0.4585, 0.7557], ["O", 0.2651, 0.1255, 0.5278], ["O", 0.9083, 0.368, 0.6842], ["Sc", 0.4523, 0.1096, 0.7272], ["O", 0.5405, 0.6982, 0.5883], ["Sc", 0.9849, 0.8769, 0.9365], ["O", 0.2516, 0.4656, 0.8478], ["O", 0.0162, 0.2493, 0.8935], ["Hf", 0.0719, 0.9105, 0.6407], ["Hf", 0.762, 0.1817, 0.6285], ["O", 0.8296, 0.1747, 0.6879], ["O", 0.4403, 0.4709, 0.5151], ["O", 0.7708, 0.1017, 0.5715], ["O", 0.4726, 0.2271, 0.5441], ["Hf", 0.356, 0.9681, 0.9035], ["O", 0.9336, 0.8781, 0.6746], ["O", 0.5975, 0.9796, 0.8132], ["O", 0.4378, 0.921, 0.5942], ["Hf", 0.4999, 0.1048, 0.828], ["O", 0.1338, 0.2714, 0.6649], ["O", 0.4591, 0.1952, 0.6721], ["O", 0.0828, 0.0456, 0.6754], ["Hf", 0.0005, 0.5941, 0.7348], ["O", 0.7438, 0.1794, 0.7593], ["O", 0.8326, 0.4892, 0.9451], ["O", 0.9254, 0.8242, 0.8843], ["O", 0.6851, 0.3237, 0.6571], ["O", 0.1183, 0.7116, 0.728], ["Hf", 0.2596, 0.0198, 0.8121], ["Hf", 0.8124, 0.4264, 0.6426], ["O", 0.8447, 0.4221, 0.8704], ["O", 0.9928, 0.193, 0.7335], ["O", 0.6241, 0.4093, 0.823], ["O", 0.8641, 0.9141, 0.5971], ["O", 0.9154, 0.0926, 0.8204], ["O", 0.5108, 0.2135, 0.7675], ["O", 0.1199, 0.46, 0.6187], ["Hf", 0.9962, 0.6174, 0.6178], ["Hf", 0.8583, 0.2861, 0.7351], ["O", 0.6396, 0.5228, 0.9027], ["Hf", 0.1783, 0.0001, 0.7207], ["Sc", 0.3449, 0.8816, 0.6412], ["O", 0.8772, 0.5212, 0.7631], ["O", 0.4914, 0.0642, 0.8889], ["O", 0.9589, 0.2329, 0.5451], ["Hf", 0.1061, 0.8032, 0.7809], ["O", 0.2678, 0.0739, 0.9348], ["O", 0.336, 0.8985, 0.8457], ["O", 0.3026, 0.0881, 0.6985], ["Hf", 0.1431, 0.4312, 0.6803], ["O", 0.4638, 0.1973, 0.9515], ["O", 0.077, 0.1592, 0.9719], ["O", 0.0253, 0.4535, 0.529], ["O", 0.2446, 0.535, 0.939], ["O", 0.4984, 0.8347, 0.7543], ["O", 0.0997, 0.5835, 0.9953], ["O", 0.0564, 0.471, 0.8298], ["Sc", 0.5648, 0.0101, 0.619], ["O", 0.8988, 0.493, 0.598], ["O", 0.594, 0.0077, 0.5571], ["Sc", 0.2363, 0.7367, 0.5747], ["Hf", 0.6185, 0.169, 0.5414], ["Sc", 0.9102, 0.446, 0.8168], ["O", 0.6884, 0.0571, 0.6551], ["O", 0.655, 0.6519, 0.8272], ["Hf", 0.3313, 0.2373, 0.5655], ["Hf", 0.3564, 0.7422, 0.7646], ["O", 0.6003, 0.187, 0.6057], ["O", 0.0447, 0.7444, 0.9563], ["Hf", 0.5779, 0.6229, 0.6397], ["O", 0.139, 0.6549, 0.8802], ["Hf", 0.2127, 0.707, 0.6775], ["O", 0.0659, 0.0482, 0.52], ["O", 0.5324, 0.7134, 0.9468], ["Hf", 0.4507, 0.5756, 0.5574], ["Hf", 0.9721, 0.9553, 0.8463], ["O", 0.4837, 0.5309, 0.858], ["Hf", 0.0886, 0.5884, 0.9334], ["O", 0.674, 0.9868, 0.9295], ["Hf", 0.7475, 0.9409, 0.5566], ["O", 0.2181, 0.8628, 0.5293], ["Hf", 0.8916, 0.8697, 0.7367], ["O", 0.2407, 0.7106, 0.8063], ["Hf", 0.9409, 0.0858, 0.5638], ["O", 0.5811, 0.6194, 0.5041], ["Sc", 0.3444, 0.5193, 0.8914], ["O", 0.2519, 0.5522, 0.6785], ["O", 0.6429, 0.1363, 0.9859], ["O", 0.6497, 0.2786, 0.9095], ["O", 0.0601, 0.0101, 0.5931], ["Sc", 0.1852, 0.5453, 0.7987], ["Hf", 0.5894, 0.8192, 0.8083], ["O", 0.5935, 0.821, 0.8699], ["O", 0.4222, 0.3832, 0.9097], ["O", 0.7482, 0.8985, 0.6998], ["Hf", 0.13, 0.3643, 0.8671], ["Hf", 0.7959, 0.8324, 0.6422], ["O", 0.8064, 0.3195, 0.5992], ["Hf", 0.5624, 0.6715, 0.8925], ["Hf", 0.9932, 0.6982, 0.8533], ["Hf", 0.3773, 0.2254, 0.9019], ["O", 0.1033, 0.8294, 0.8427], ["O", 0.6581, 0.5827, 0.7544], ["O", 0.1771, 0.1032, 0.7656], ["Sc", 0.0025, 0.1804, 0.6715], ["Hf", 0.5441, 0.5515, 0.8033], ["O", 0.3241, 0.5766, 0.7592], ["O", 0.317, 0.0994, 0.8595], ["O", 0.2451, 0.8917, 0.7673], ["O", 0.5015, 0.3954, 0.6857], ["Hf", 0.1128, 0.1418, 0.9174], ["O", 0.2344, 0.3437, 0.5397], ["O", 0.0989, 0.6347, 0.5701], ["O", 0.9159, 0.3039, 0.7901], ["O", 0.3886, 0.7336, 0.5404], ["O", 0.5881, 0.0245, 0.7272], ["O", 0.6708, 0.823, 0.528], ["O", 0.6658, 0.8847, 0.6073], ["O", 0.714, 0.3697, 0.7421], ["O", 0.3949, 0.0589, 0.7837], ["O", 0.0544, 0.4396, 0.9163], ["O", 0.7288, 0.7093, 0.9061], ["O", 0.0902, 0.7453, 0.6369], ["Hf", 0.5841, 0.8644, 0.7058], ["O", 0.0193, 0.5614, 0.6753], ["O", 0.3418, 0.7536, 0.7065], ["O", 0.6144, 0.1079, 0.4866], ["Hf", 0.7356, 0.0622, 0.7141], ["O", 0.3112, 0.7325, 0.6279], ["O", 0.8399, 0.8936, 0.9532], ["Hf", 0.7963, 0.5646, 0.8955], ["O", 0.3793, 0.6816, 0.8867], ["O", 0.9002, 0.3167, 0.9795], ["O", 0.2715, 0.1347, 0.6079], ["O", 0.4718, 0.6968, 0.8036], ["Hf", 0.1903, 0.0024, 0.5559], ["O", 0.8649, 0.6996, 0.6262], ["O", 0.3697, 0.3137, 0.6177], ["O", 0.6434, 0.7514, 0.6675], ["O", 0.2889, 0.3619, 0.6968], ["O", 0.9467, 0.837, 0.7996], ["Hf", 0.6351, 0.2824, 0.7861], ["O", 0.7005, 0.5326, 0.6624], ["O", 0.4858, 0.9309, 0.6686], ["O", 0.521, 0.4939, 0.6053], ["O", 0.1031, 0.0345, 0.8273], ["O", 0.4942, 0.5903, 0.6879], ["O", 0.8816, 0.7109, 0.7367], ["O", 0.7286, 0.281, 0.5287], ["Hf", 0.2922, 0.2155, 0.6603], ["O", 0.7998, 0.955, 0.8548], ["O", 0.9496, 0.6196, 0.9023]]}, "definitions": "The barrier for holes is the channel's valence edge less the insulator's, and that for electrons is the insulator's conduction edge less the channel's. By our own rule, the glass's valence edge passes over one filled level for every 20 anions, which in oxides usually puts it 0.2 to 0.7 eV under the highest, and with nitrogen can put it further. Its conduction edge passes over up to as many empty levels that are spread over fewer than ten atoms.", "notes_on_the_results": {"caveats": ["The channel has next to no gap in this calculation, and any that the real one has would lower the barrier for electrons."]}, "run_times": ["r²SCAN and HSE06 on the channel's crystal in our DFT code (8 atoms): 296 s on 16 vCPUs (Intel Xeon).", "melt, quench and vibrations of the glass with PET-MAD, 6 runs (87 atoms): 2,039 to 2,196 s each on 4 vCPUs (AMD EPYC).", "r²SCAN relaxation of the glass in our DFT code, 6 runs (87 atoms): 123 to 295 s each on 16 vCPUs (AMD EPYC, Intel Xeon).", "levels of the glass in our DFT code, once with HSE06 and twice with dielectric-dependent PBE0, 6 runs (87 atoms): 292 to 955 s each on 16 vCPUs (AMD EPYC, Intel Xeon).", "melt and quench of the insulator on the channel with PET-MAD, 10 runs (274 atoms): 1,063 to 1,516 s each on 16 vCPUs (AMD EPYC, Intel Xeon).", "r²SCAN relaxation of the stack in our DFT code, 10 runs (274 atoms): 603 to 1,373 s each on 16 vCPUs (AMD EPYC, Intel Xeon)."]}